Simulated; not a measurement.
{"formula": "WPt14Cu", "space_group": "P4/mmm", "property": "Bader charges", "method": {"name": "r²SCAN, with Bader's analysis of the density", "program": "our DFT code", "known_error": "In our tests on over 100 crystals, our DFT code's and VASP's mean charges of an element differed by 0.01 e in the median, and by about 0.3 e at most, in perchlorates, where our DFT code's match a calculation with all the electrons."}, "notes": ["Sites are numbered by element in the order of the structure's list, and are given only where an element's atoms differ by 0.05 e or more.", "A Bader charge is not an oxidation state: in a salt it's usually smaller, and in an alloy it also counts how the atoms share the space.", "Our own script averages the atoms' charges, and gives any maximum of the density on a bond between two like atoms of a non-metal or metalloid to those atoms.", "Electrons between the atoms, as in an electride, count as an atom's unless the density has a maximum there.", "The values leave out spin–orbit coupling."], "values": {"mean_charges_e": {"W": 1.49, "Pt": -0.14, "Cu": 0.5}, "charges_of_unlike_sites_e": {"Pt1": 0.0, "Pt2": -0.13, "Pt3": -0.05, "Pt4": -0.24, "Pt5": -0.16}, "mean_basin_volumes_Å3": {"W": 12.1, "Pt": 15.7, "Cu": 9.9}}, "structure": {"cell": {"a": 5.542, "c": 7.855}, "sites": [["W", "1a", 0, 0, 0], ["Pt", "1b", 0, 0, 0.5], ["Pt", "1d", 0.5, 0.5, 0.5], ["Pt", "2e", 0, 0.5, 0.5], ["Pt", "2f", 0, 0.5, 0], ["Pt", "8r", 0.249, 0.249, 0.2414], ["Cu", "1c", 0.5, 0.5, 0]], "relaxed_in": "r²SCAN", "starting_structure": "a calculated one from the Alexandria database"}, "ground_state": {"method": "r²SCAN", "program": "our DFT code", "energy_above_hull_meV_per_atom": 25, "magnetic_order": "none"}, "run_times": {"this_property": ["Our DFT code, r²SCAN single point with Bader charges (16 atoms, 864 k-points): 55 s on 16 vCPUs (Intel Xeon)."]}}